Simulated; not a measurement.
{"fragment": "Al(CH3)2", "formula": "AlC2H6", "covered_by": "PF3*, 3 in the cell, or 3.0 a nm²", "face": "RhAl(110)", "about": "Part of a network of reactions for the thermal atomic layer deposition of RhAl on itself. The slab was cut from the crystal at rev-vdW-DF2's lattice (a = 2.990 Å), and is 6.4 Å thick, with its lowest 50% of atoms held and Al and Rh outermost. In rev-vdW-DF2 it had the lowest surface energy of 8 endings of 5 low-index faces that aren't polar, each in its smallest cell, at chemical potentials midway between those of the film's equilibria with its two neighbouring solids. In rev-vdW-DF2's tests of this slab with Cl, CO and an adatom, a finer k-mesh than the energies' moved an energy of adsorption by up to 0.04 eV (2.3%), a wider cell (where the site was the same) by 0.009 eV (0.5%), and more held layers by 0.06 eV (3.7%), where the percentages are of those energies' mean size.", "method": "Plane-wave PAW DFT in our DFT code. rev-vdW-DF2 made the structures and vibrations, from starts that learned potentials proposed, and r²SCAN+rVV10, optB88-vdW and RPBE are single points on those structures. optB88-vdW is close kin to rev-vdW-DF2, so their agreement shows little. RPBE has no dispersion, so it binds large fragments too weakly, to the slab and to each other. A star marks what is adsorbed. Energies are electronic, with no zero-point energy unless they say so. PET-MAD ran with D3 dispersion. The slab is Al32Rh32, with its lowest 32 atoms held, in a cell of 1.01 nm² by 25 Å, with a dipole correction. Its k-mesh is 2×2 shifted for structures and 3×3 for energies, which are extrapolated from a Gaussian smearing of 0.2 eV. Each energy had a search for lower electronic states. rev-vdW-DF2's also tested for a magnet, and the other methods have spin only where it found one. In a bond or a structure the slab's atoms are marked (s) and the layer's (l), and z is from the slab's highest atom under the layer alone. Atoms count as bonded within 1.22 times the sum of their covalent radii plus 0.1 Å, and hollows of different stacking aren't told apart. Wavenumbers are with the slab held still, so by the reduced mass the stretch of a bond to one of its atoms is too low, by up to about half where that atom is much the lighter. The layer is held still too, so the stretch of a heavy atom's bond to one of its light atoms can be several times too low. The layer's copies are spectators, and whatever the equation names is added to them. Every structure has that same count, which stay whole on the slab but are arranged anew, and its energy is taken against the layer alone, as its own search arranged it, which needn't be the lowest way. What is added can squeeze the spectators into the rest of a small cell, which can cost more than on a wide face at this coverage. Only a metal atom that is added, bare or in a complex, may bond to spectators, and not if one of its ligands is their like. Any other bond to one counts as another species, and so as another step. Whether such a layer would form, or last at a process's temperature, isn't tested here.", "the_layer_alone_in_rev-vdW-DF2": {"copies_by_their_bonds": {"P to 1 Rh": 3}}, "known_errors": ["Against 9 binding energies of H, O and small molecules on Ru, Rh and Ir, derived from measurements, the mean absolute error was 0.33 eV (29% of the mean size) in rev-vdW-DF2, 0.49 (43%) in r²SCAN+rVV10, 0.33 (29%) in optB88-vdW and 0.29 (25%) in RPBE. In rev-vdW-DF2, all of them were too strong. RPBE's error is mostly that of NH₃ and two alkanes, which it binds too weakly or not at all. In rev-vdW-DF2, 7 differences between them of over 0.2 eV (0.61 on average) were 25% off, and 100% had the right sign. So rev-vdW-DF2 missed our pass mark (0.2 eV and 25%, with differences under 50% off and 85% right in sign). Trends between faces are barely tested. No measured case had a halogen, a precursor or a large ligand, or was on Mo or a compound.", "In all 26 whole reactions that were checked against tabulated enthalpies (of metal halides, carbonyls and RuO₄), all four methods put the way from the gaseous precursor to the film too far uphill, by a mean 1.6 to 1.9 eV a molecule (47% to 57% of the mean size). Their spread doesn't show this error, and how it's shared among the steps is unknown.", "That check is of clean faces. Among spectators only two values were checked, water's binding among O on Ru and CO's barrier to burning among O on Rh (with 0.44 of a layer, against the measured 0.5), and the mean absolute error was 0.18 eV (20% of the mean size) in rev-vdW-DF2, 0.33 (37%) in r²SCAN+rVV10, 0.18 (21%) in optB88-vdW and 0.27 (30%) in RPBE. These are too few for a pass.", "A lower arrangement may exist. A fragment that is no step's reactant has seldom had such a start.", "Of 161 random states and tops on covered faces, a search twice as long from another seed found one lower by over 0.1 eV for 29 (18%), by 1.12 eV at most, and only a higher one for 25. It found one for 1 of the 2 that had none.", "In 14 random cases with no spin in the narrower cells, VASP's r²SCAN+rVV10 gave the saddles' heights over their two ends within 0.008 eV of this program's on average (1.0% of their mean size), and 0.04 eV at worst."], "search": "The learned potential PET-MAD relaxed 72 starts, and then 32 changes to the lowest. Some were set aside, as a spectator broke up (17 starts). Another learned potential relaxed the lowest again. DFT relaxed 5 of the proposed structures.", "reaction": "Al(solid) + 2 CH4(g) → Al(CH3)2* + H2(g)", "its_energy_eV": {"covered": {"rev-vdW-DF2": -0.16, "r²SCAN+rVV10": -0.27, "optB88-vdW": -0.28, "RPBE": 0.83, "range": "1.11 eV, 288% of their mean size (0.12 eV without RPBE)", "signs": "differ, but only by RPBE's"}, "clean": {"rev-vdW-DF2": -0.13, "r²SCAN+rVV10": -0.23, "optB88-vdW": -0.2, "RPBE": 0.62}}, "rise_from_the_clean_face_eV": {"rev-vdW-DF2": -0.04, "r²SCAN+rVV10": -0.04, "optB88-vdW": -0.08, "RPBE": 0.21, "range": "0.29 eV, of values near zero (0.04 eV without RPBE)", "signs": "differ, but only by RPBE's"}, "in_rev-vdW-DF2": {"bonded": "Al to 2 Al and 2 Rh; C to 1 Rh", "bonded_on_the_clean_face": "Al to 2 Al and 2 Rh; C to 1 Rh", "bonds_to_the_slab_Å": {"Al1–Rh(s)": [2.43, 2.51], "Al1–Al(s)": [2.96, 2.97], "C6–Rh(s)": [2.26]}, "own_bonds_Å": {"Al1–C2": 1.96, "C2–H3": 1.1, "C2–H4": 1.1, "C2–H5": 1.1, "Al1–C6": 2.38, "C6–H7": 1.1, "C6–H8": 1.1, "C6–H9": 1.1}, "bader_charge_e": 0.9, "bader_charges_e": {"Al1": 1.91, "C2": -0.72, "H3": 0.02, "H4": 0.02, "H5": 0.02, "C6": -0.4, "H7": 0.04, "H8": 0.01, "H9": 0.01}, "work_function_eV": {"the_layer_alone": 5.28, "with_it": 4.86}, "wavenumbers_cm-1": "42 82 85 138 170 171 197 245 262 365 612 636 643 687 716 1178 1183 1383 1395 1397 1433 2903 2945 2954 2985 3018 3043", "to_the_nearest_spectators_Å": ["Al1–F(l) 3.33", "Al1–F(l) 3.35", "Al1–P(l) 4.40"], "structure_Å": "Al1 0.00 0.00 1.90; C2 0.22 0.33 3.81; H3 -0.75 0.43 4.31; H4 0.76 -0.50 4.29; H5 0.79 1.25 3.99; C6 -1.35 -1.94 2.23; H7 -1.97 -2.84 2.15; H8 -0.47 -2.24 2.83; H9 -1.96 -1.23 2.82; Al(s) -1.85 1.08 -0.14; Al(s) 1.65 -1.39 -0.14; Rh(s) 0.74 1.04 -0.17; Rh(s) -0.99 -1.40 0.06; F(l) -2.21 2.25 2.96; F(l) 2.86 -1.40 2.96; P(l) 2.53 3.58 2.18"}, "run_times": ["a search for a fragment's layers with the learned potential PET-MAD (96 atoms): 1,509 s on 16 vCPUs (AMD EPYC).", "anneals by molecular dynamics, and relaxations with a learned potential, and not DFT (76 atoms): 101 s on one shared H100.", "relaxations with a learned potential, and not DFT, 2 runs (76 to 85 atoms): 2 s each on one shared H100.", "rev-vdW-DF2 relaxation of a slab in our DFT code, 10 runs (76 to 85 atoms): 58 to 204 s each on 16 vCPUs (AMD EPYC, Intel Xeon).", "rev-vdW-DF2 single point on a slab in our DFT code, with a search for lower electronic states, 5 runs (76 to 85 atoms): 16 to 454 s each on 16 vCPUs (AMD EPYC, Intel Xeon).", "a search for a fragment's poses with the learned potential PET-MAD (73 atoms): 666 s on 16 vCPUs (Intel Xeon).", "a search for a fragment's poses among spectators with the learned potential PET-MAD (85 atoms): 618 s on 16 vCPUs (Intel Xeon).", "r²SCAN+rVV10 single point on a slab in our DFT code, with a search for lower electronic states, 2 runs (76 to 85 atoms): 187 to 276 s each on 16 vCPUs (Intel Xeon).", "optB88-vdW single point on a slab in our DFT code, with a search for lower electronic states, 2 runs (76 to 85 atoms): 33 to 49 s each on 16 vCPUs (AMD EPYC).", "RPBE single point on a slab in our DFT code, with a search for lower electronic states, 2 runs (76 to 85 atoms): 22 to 49 s each on 16 vCPUs (AMD EPYC).", "rev-vdW-DF2 force constants of an adsorbate by finite differences in our DFT code, 2 runs (85 atoms): 857 to 889 s each on 16 vCPUs (Intel Xeon)."]}